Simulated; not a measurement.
{"material": "monolayer PdSe₂ on Mg(10-10)", "family": "contacts to monolayer semiconductors", "design": {"channel": "PdSe2", "contact": "Mg", "face": "(10-10)"}, "method": "r²SCAN+rVV10 with PAW at 420 eV and 0.1 eV of Gaussian smearing relaxes one sheet on a slab at least 6.5 Å thick, from a structure that the learned potential PET-MAD has chosen and relaxed. A metal's values are the mean of two thicknesses. The free sheet's band edges are HSE06's, with spin–orbit shifts from r²SCAN in VASP.", "check_against_measurements": {"summary": "Against published spectra of 18 monolayers on clean conductors (such as those of Bruix et al.), hole barriers were 0.20 eV off (root mean square, and 0.64 at worst), and the change from one channel to another 0.13 eV off, while three monolayer transistors' electron barriers (Xing et al. and Liu et al.) were 0.16 to 0.63 eV under the calculated ones. The change from one contact to another is much less sure: in those spectra it was 0.23 eV off, no better than predicting no change (0.20), and in devices, mostly of thicker flakes that were calculated as one sheet, it was 0.34 eV off against 0.42, a gain that rests on one laboratory's series, with only 5 of 14 large calculated changes measured at half their size or more. One more measured contact gave no result, as its relaxation didn't settle. A later comparison, with one spectrum each of MoSSe, WSSe, PtTe₂, phosphorene, arsenene and PbI₂ (such as that of Sakano et al.), was worse: their hole barriers were 0.38 eV off (0.73 for phosphorene), and a change of channel 0.41 eV, against 0.73 for predicting none. Beyond those, only the dichalcogenides of Mo and W, PtSe₂, InSe and GaSe were compared. The other properties, the metallic compounds and most of the other contacts weren't.", "properties": {"electron barrier": {"bar": "missed, with an error of 0.23 eV in a change of contact in spectra, against 0.20 for predicting no change, though it met the bar in devices and, over all the spectra, for a change of channel", "least_change_taken_as_resolved": "0.45 eV"}, "hole barrier": {"bar": "missed, with an error of 0.23 eV in a change of contact in spectra, against 0.20 for predicting no change, though it met the bar in devices and, over all the spectra, for a change of channel", "least_change_taken_as_resolved": "0.45 eV"}}, "failed": {"a barrier's change between two contacts, against spectra": "an error in a change of 0.23 eV, against a bar of 0.40 and 0.20 for predicting no change, though it beat that against devices"}}, "no_result": "The atoms were still rearranging after 55 steps of relaxation.", "run_times": ["starting structure from the learned potential PET-MAD, 2 runs (132 to 156 atoms): 126 to 149 s each on 16 vCPUs (AMD EPYC, Intel Xeon).", "r²SCAN+rVV10 relaxation in our DFT code, 6 runs (132 to 156 atoms): 4,092 to 5,503 s each on 60 vCPUs (AMD EPYC, Intel Xeon)."]}